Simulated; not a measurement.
{"formula": "Mo5B2P", "space_group": "I4/mcm", "property": "plasma frequency and Fermi velocity", "method": {"name": "r²SCAN", "program": "The DFT code and BoltzTraP2 26.3.1", "known_error": "In our tests on 28 metals, its plasma frequencies missed the measured ones by 13% in the median and were mostly too high, most of all in the magnets Fe and FeSn, at 1.7 and 2.6 times the measured."}, "notes": ["BoltzTraP2 interpolated the bands from 1724 irreducible k-points. The sums over the Fermi surface are at 300 K, without spin–orbit coupling. The plasma frequency is Drude's, unscreened. All electrons are taken to have one mean free path λ, which isn't calculated. Correlations that make electrons heavier are left out."], "structure": {"cell": {"a": 5.972, "c": 11.091}, "sites": [["Mo", "4c", 0, 0, 0], ["Mo", "16l", 0.1664, 0.6664, 0.14], ["B", "8h", 0.3818, 0.8818, 0], ["P", "4a", 0, 0, 0.25]], "relaxed_in": "r²SCAN", "starting_structure": "a calculated one from the Materials Cloud three-dimensional crystals database, as copied in the data set Massive Atomic Diversity"}, "values": {"plasma_frequency_eV": 4.9, "rms_fermi_velocity_1e5_m_per_s": 4.3, "resistivity_times_mean_free_path_1e-16_ohm_m2": 9.43, "lowest_plasma_frequency_eV": 4.85, "highest_plasma_frequency_eV": 5.01, "resistivity_times_mean_free_path_along_best_axis_1e-16_ohm_m2": 8.72, "resistivity_times_mean_free_path_along_worst_axis_1e-16_ohm_m2": 9.84}, "ground_state": {"method": "r²SCAN", "program": "dft", "energy_above_hull_meV_per_atom": 0, "magnetic_order": "none"}, "notes_on_the_results": {"notes": ["The plasma frequency is 4.85 eV in the ab plane and 5.01 along c, with a root mean square of 4.90.", "The resistivity times λ is 9.84 × 10⁻¹⁶ Ω m² in the ab plane and 8.72 along c, with a harmonic mean of 9.43."]}, "run_times": {"this_property": ["r²SCAN single point with band energies, 10 runs (16 atoms, 245 k-points): from 11 s (bands at 50 k-points) to 38 s (bands at 862 k-points) on 16 vCPUs (AMD EPYC), summing to 3.8 min.", "BoltzTraP2, band interpolation and Boltzmann transport, 5 runs (16 atoms, 11 bands): from 6 s (50 irreducible k-points) to 23 s (1,724 irreducible k-points) on 4 vCPUs (AMD EPYC), summing to 57 s.", "Together these used 65 vCPU-minutes."]}}